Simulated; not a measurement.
{"formula": "K3Bi2PuSe6", "space_group": "C2/m", "property": "Bader charges", "method": {"name": "r²SCAN+rVV10, with Bader's analysis of the density", "program": "our DFT code", "known_error": "In our tests on over 100 crystals, our DFT code's and VASP's mean charges of an element differed by 0.01 e in the median, and by about 0.3 e at most, in perchlorates, where our DFT code's match a calculation with all the electrons."}, "notes": ["A Bader charge is not an oxidation state: in a salt it's usually smaller, and in an alloy it also counts how the atoms share the space.", "Our own script averages the atoms' charges, and gives any maximum of the density on a bond between two like atoms of a non-metal or metalloid to those atoms.", "The values leave out spin–orbit coupling.", "The remaining notes are on the crystal's structure and ground state.", "A partly filled 5f shell has several states in r²SCAN, and a calculation can end in one that is up to 0.1 eV per atom above the lowest, with another gap and another ranking of the magnetic orders.", "r²SCAN puts the filled 5f levels of plutonium too high and the empty ones too low, so the real gap may be much wider than r²SCAN's.", "The ground state's two gaps alone don't show whether spin–orbit coupling has inverted the bands.", "With spin–orbit coupling a gap in r²SCAN+rVV10 is usually too narrow, unless the bands are inverted, so it needn't be nearer the real one than the gap without.", "r²SCAN+rVV10 can choose the wrong magnetic order, or give one to a crystal that really has none."], "caution": "The crystal's structure or ground state is in some doubt; see the notes after the results.", "values": {"mean_charges_e": {"K": 0.8, "Bi": 1.2, "Pu": 1.74, "Se": -1.09}, "mean_basin_volumes_Å3": {"K": 21.5, "Bi": 23.9, "Pu": 22.1, "Se": 37.7}}, "structure": {"cell": {"a": 7.415, "b": 12.823, "c": 7.973, "beta": 108.12}, "sites": [["K", "2a", 0, 0, 0], ["K", "4g", 0, 0.3314, 0], ["Bi", "4h", 0, 0.1665, 0.5], ["Pu", "2d", 0, 0.5, 0.5], ["Se", "4i", 0.239, 0, 0.7158], ["Se", "8j", 0.2371, 0.3342, 0.7131]], "relaxed_in": "r²SCAN+rVV10", "starting_structure": "a calculated one from the Alexandria database"}, "ground_state": {"method": "r²SCAN+rVV10", "program": "our DFT code", "energy_above_hull_meV_per_atom": 0, "magnetic_order": "ferromagnetic", "kind_of_order_is_decided_in_this_method": false}, "notes_on_the_results": {"notes": ["The remaining notes are on the crystal's structure and ground state.", "The ground state's moments on plutonium are the spins alone, without the orbital moments that spin–orbit coupling brings. The real moments on plutonium, and their order, may be quite different, or they may vanish.", "The magnetic order is undecided, since the states that were compared may fill their orbitals differently."]}, "run_times": {"this_property": ["Our DFT code, r²SCAN+rVV10 single point with Bader charges (12 atoms, 5×5×5 k-mesh, spin-polarised): 4.7 min on 16 vCPUs (Intel Xeon)."]}}